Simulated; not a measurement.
{"formula": "Mg2FeO4", "space_group": "Fd-3m", "property": "electric field gradients and quadrupole couplings", "method": {"name": "r²SCAN+U (U = 2.5 eV on Fe)", "program": "dft", "known_error": "In our tests on 74 crystals, none a known magnet or with a U, 83 quadrupole couplings lay typically 10% from the measured ones, but small ones can be far off, and in four salts with nearly degenerate d orbitals Fe's Mössbauer splittings were mostly 1.6 to 3 times too large."}, "notes": ["The gradients are for atoms at rest. Vzz is the tensor's principal value of largest size. A coupling is the size of eQVzz/h, for the isotope's tabulated quadrupole moment Q (Stone, IAEA, INDC(NDS)-0833, 2021).", "The gradients are those of the magnetic state, whose order, uneven filling of the orbitals or slight distortion can give a site a gradient or an asymmetry that the structure's symmetry forbids. Where it makes a site's atoms differ, the largest is given. An NQR line leaves out the hyperfine field of that order, which would split it.", "The remaining notes are on the crystal's structure and ground state.", "r²SCAN+U can choose the wrong magnetic order, or give one to a crystal that really has none."], "caution": "Some of these results are doubtful; see the notes after them.", "structure": {"origin_choice": 2, "cell": {"a": 8.358}, "sites": [["Mg", "16c", 0, 0, 0], ["Fe", "8b", 0.375, 0.375, 0.375], ["O", "32e", 0.247, 0.247, 0.247]], "relaxed_in": "r²SCAN+U (U = 2.5 eV on Fe)", "starting_structure": "a calculated one from the Alexandria database"}, "values": {"sites": {"Mg": {"Vzz_1e21_V_per_m2": 0.25, "asymmetry": 0.0, "Vzz_axis": "along ⟨111⟩", "isotope": "25Mg", "quadrupole_coupling_size_MHz": 1.21, "highest_NQR_line_MHz": 0.364}, "Fe": {"Vzz_1e21_V_per_m2": 0.0}, "O": {"Vzz_1e21_V_per_m2": 5.94, "asymmetry": 0.0, "isotope": "17O", "quadrupole_coupling_size_MHz": 3.68, "highest_NQR_line_MHz": 1.1}}}, "ground_state": {"method": "r²SCAN+U", "program": "dft", "energy_above_hull_meV_per_atom": 147, "magnetic_order": "ferromagnetic"}, "notes_on_the_results": {"notes": ["Among the atoms of Mg, Vzz lies along 4 different directions.", "At O, a coarser mesh of k-points may change the gradient by up to a quarter, or by 0.04 × 10²¹ V/m² where it is small.", "The remaining notes are on the crystal's structure and ground state.", "Another structure of this formula, one from Alexandria in space group Cmmm, lies 83 meV per atom below the crystal.", "The Fe ions lie on a symmetry axis and, by a rough count from the net moment, may have their d level partly filled. Uniform strains that split it led to no clearly lower state, but no run started from a Jahn–Teller distortion that alternates from ion to ion. So r²SCAN+U could have missed a gap that needs such a distortion, or an order of the orbitals or charges.", "The electrons with a U may settle in several states, and this is the lowest that a search found in this cell.", "The crystal comes out as a metal with its U, which suits insulators: a U favours moments, and an order of charges or orbitals that would open a gap can be missed."]}, "run_times": {"this_property": ["r²SCAN+U single point with electric field gradients (14 atoms, 11×11×11 k-mesh, spin-polarised): 33 s on 16 vCPUs (Intel Xeon).", "r²SCAN+U single point with electric field gradients (14 atoms, 9×9×9 k-mesh, spin-polarised): 41 s on 4 vCPUs (Intel Xeon).", "Together these used 12 vCPU-minutes."]}}